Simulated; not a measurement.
{"material": "amorphous Al₆₉B₂₁Li₅Si₅ oxide", "family": "silicate glasses and oxynitrides", "design": {"base": "Al", "second": "Si", "second_percent": 5, "third": "B", "third_percent": 21, "fourth": "Li", "fourth_percent": 5, "nitrogen": 0}, "nominal_atomic_percent": {"Al": 27.88, "B": 8.48, "Li": 2.02, "O": 59.6, "Si": 2.02}, "method": "One cell of this glass, which learned potentials quenched from the melt and DFT then relaxed. One cell's values scatter about the glass's. Springs kept the hot anions from pairing. So fast a quench leaves more disorder than a real glass has, and the composition may really crystallise or unmix. VASP then calculated the cells in r²SCAN+rVV10 at one k-point, without spin. A cell counts as relaxed if no force is over 0.15 eV/Å. A learned potential proposes how the ions follow a strain or a field, and directions in which it slides are pinned. That can leave one cell's modulus a fifth too high. The moduli are Voigt's averages, an upper bound. Neighbours are counted within 1.32 times the cation's usual distance to its three nearest anions, and their means are over the cations. The mean bond length averages each kind of bond's median. The formation energy is from the elements' crystals and molecules, whose runs had their own cutoff and k-meshes, with no correction. The electrons' responses are plain r²SCAN's. The spectrum is of independent electrons on a finer mesh, with the empty bands raised by HSE06's shift. Tauc's line is fitted where α is 30,000 to 200,000 per cm, and no gap is given where it ends well below the cells' lowest transitions. The index is at 633 nm, from ε∞ in a finite field, with that spectrum's dispersion.", "check_against_measurements": {"summary": "Against measurements on dense films and bulk glasses of oxides and oxynitrides, this method's mean error, and its root-mean-square error in a change, were: density 1% low and 5% (45 cases); Young's modulus 18% low and 21% (29 cases); index 1% high and 3% (34 cases); dielectric constant κ 3% low and 37% (76 cases); Tauc gap 13% low and 23% (31 cases, and 1 with no value). Over amorphous materials of all sorts, they were 1% high and 2% for 50 bond lengths, and 1% high and 13% for 53 coordination numbers. No formation energy or thermal conductivity was compared.", "properties": {"density": {"bar": "met", "least_change_taken_as_resolved": "12%"}, "Young's modulus": {"bar": "missed, with an error in a change of 21% (23% among films), against a bar of 11% and 64% for predicting no change", "least_change_taken_as_resolved": "26%"}, "refractive index": {"bar": "missed, with an error in a change of 4.1% among films, against a bar of 3.5% and 19% for predicting no change", "least_change_taken_as_resolved": "7%"}, "dielectric constant κ": {"bar": "missed, with an error in a change of 37% (45% among films), against a bar of 15% and 90% for predicting no change", "least_change_taken_as_resolved": "57%"}, "Tauc gap": {"bar": "missed, with an error in a change of 23%, against a bar of 9% and 39% for predicting no change", "least_change_taken_as_resolved": "26%"}, "mean bond length": {"bar": "missed, with an error in a change of 2.7% among films, against a bar of 2% and 22% for predicting no change", "least_change_taken_as_resolved": "4%"}, "mean coordination number": {"bar": "missed, with an error in a change of 13% (15% among films), against a bar of 10% and 69% for predicting no change", "least_change_taken_as_resolved": "17%"}}}, "atoms_in_the_cell": {"Al": 27, "B": 9, "Li": 2, "O": 59, "Si": 2}, "density_g_per_cm3": 2.736, "youngs_modulus_gpa": 88.098, "mean_coordination": 4.175, "mean_bond_length_angstrom": 1.736, "formation_energy_ev_per_atom": -2.978, "static_dielectric_constant": 7.826, "refractive_index": 1.608, "tauc_gap_ev": 5.858, "bulk_modulus_gpa": 72.607, "shear_modulus_gpa": 33.942, "electronic_dielectric_constant": 2.549, "hse06_gap_between_levels_at_gamma_ev": 5.494, "failures": [], "structure_from_the_learned_potential": {"cubic_cell_side_angstrom": 10.384, "positions_angstrom": {"Al": [[4.464, 9.056, 6.216], [0.14, 3.488, 9.137], [2.097, 9.973, 5.596], [4.364, 1.725, 7.071], [4.338, 10.014, 3.244], [0.056, 8.088, 3.733], [9.79, 0.21, 5.403], [2.321, 2.005, 3.531], [4.806, 7.68, 8.975], [5.905, 0.172, 8.712], [2.279, 9.02, 8.764], [6.275, 6.885, 6.253], [9.066, 2.5, 6.7], [5.242, 4.903, 10.184], [1.069, 3.783, 1.321], [3.165, 2.732, 9.325], [3.71, 4.746, 2.698], [9.157, 8.792, 0.76], [5.283, 2.37, 3.924], [8.153, 3.888, 0.303], [2.626, 5.754, 8.618], [8.547, 1.25, 0.248], [1.402, 2.507, 6.277], [3.224, 0.591, 0.929], [6.295, 9.489, 1.001], [5.567, 1.983, 0.58], [7.475, 3.188, 2.685]], "B": [[1.921, 5.215, 5.939], [10.171, 6.395, 5.671], [6.386, 5.612, 2.216], [8.379, 9.88, 3.031], [5.901, 7.738, 3.577], [2.111, 6.299, 2.758], [8.67, 6.103, 7.651], [8.239, 10.027, 7.382], [0.112, 9.392, 7.447]], "Li": [[7.344, 7.554, 9.227], [6.753, 0.287, 5.275]], "O": [[5.371, 8.591, 2.664], [4.907, 0.211, 1.399], [5.134, 5.216, 1.664], [3.061, 7.398, 9.149], [6.945, 3.27, 4.335], [9.922, 4.666, 0.6], [2.159, 5.138, 1.791], [2.353, 1.354, 5.206], [0.646, 8.555, 8.308], [9.225, 9.174, 6.864], [5.765, 6.389, 9.562], [1.074, 2.714, 2.613], [5.331, 0.7, 4.187], [5.266, 0.154, 6.889], [5.214, 2.788, 5.926], [0.16, 3.042, 7.5], [1.136, 7.174, 2.74], [7.507, 8.302, 0.507], [0.952, 5.381, 9.126], [5.252, 9.197, 9.679], [3.751, 3.187, 3.489], [2.76, 2.343, 7.592], [7.606, 6.831, 7.352], [5.067, 7.723, 7.221], [8.555, 2.546, 1.523], [2.934, 9.383, 7.124], [9.439, 7.119, 4.815], [5.945, 5.295, 5.733], [8.409, 10.296, 4.325], [3.529, 9.266, 4.717], [2.502, 10.208, 9.983], [6.49, 6.557, 3.154], [1.764, 3.988, 5.407], [9.325, 8.914, 2.589], [9.592, 10.32, 0.079], [8.949, 2.737, 9.519], [10.165, 7.421, 0.29], [3.242, 6.214, 3.509], [7.505, 4.849, 1.901], [8.273, 0.898, 6.81], [2.773, 5.491, 6.951], [7.738, 3.606, 6.808], [5.942, 2.532, 2.24], [7.514, 10.35, 2.125], [3.762, 2.283, 0.566], [6.403, 3.597, 10.242], [1.126, 6.262, 5.447], [0.659, 9.49, 4.633], [6.823, 0.871, 10.22], [2.812, 0.51, 2.654], [8.785, 5.729, 9.047], [7.338, 9.594, 8.22], [5.986, 8.054, 4.921], [0.686, 0.127, 6.868], [10.107, 1.979, 5.351], [3.69, 4.513, 9.416], [1.48, 2.995, 10.123], [4.888, 1.746, 8.786], [9.694, 5.79, 6.838]], "Si": [[6.495, 3.826, 5.845], [10.119, 6.031, 9.995]]}}, "structure_relaxed_by_dft": {"cubic_cell_side_angstrom": 10.375, "positions_angstrom": {"Al": [[4.462, 9.042, 6.203], [0.15, 3.5, 9.122], [2.094, 9.964, 5.597], [4.367, 1.717, 7.065], [4.328, 10.008, 3.239], [0.057, 8.086, 3.724], [9.784, 0.212, 5.41], [2.312, 2.002, 3.528], [4.808, 7.674, 8.978], [5.901, 0.168, 8.711], [2.283, 9.015, 8.763], [6.258, 6.883, 6.254], [9.065, 2.502, 6.711], [5.231, 4.891, 10.167], [1.069, 3.776, 1.316], [3.165, 2.723, 9.316], [3.704, 4.731, 2.687], [9.151, 8.784, 0.77], [5.286, 2.369, 3.915], [8.141, 3.896, 0.276], [2.629, 5.753, 8.607], [8.551, 1.265, 0.21], [1.408, 2.518, 6.27], [3.217, 0.602, 0.929], [6.283, 9.472, 1.012], [5.565, 1.973, 0.586], [7.484, 3.191, 2.674]], "B": [[1.934, 5.228, 5.924], [10.16, 6.393, 5.657], [6.377, 5.61, 2.199], [8.362, 9.877, 3.044], [5.877, 7.725, 3.573], [2.12, 6.302, 2.765], [8.659, 6.088, 7.636], [8.232, 10.007, 7.392], [0.118, 9.375, 7.449]], "Li": [[7.353, 7.522, 9.233], [6.731, 0.266, 5.283]], "O": [[5.344, 8.577, 2.655], [4.901, 0.222, 1.395], [5.123, 5.205, 1.65], [3.063, 7.395, 9.149], [6.944, 3.295, 4.323], [9.922, 4.656, 0.592], [2.159, 5.126, 1.79], [2.342, 1.354, 5.199], [0.65, 8.538, 8.313], [9.221, 9.159, 6.858], [5.763, 6.38, 9.561], [1.061, 2.704, 2.607], [5.32, 0.7, 4.183], [5.266, 0.147, 6.885], [5.226, 2.773, 5.92], [0.175, 3.053, 7.487], [1.147, 7.182, 2.733], [7.501, 8.281, 0.534], [0.952, 5.383, 9.105], [5.254, 9.186, 9.687], [3.746, 3.177, 3.488], [2.764, 2.343, 7.579], [7.595, 6.821, 7.342], [5.06, 7.721, 7.226], [8.543, 2.545, 1.495], [2.932, 9.371, 7.121], [9.42, 7.111, 4.793], [5.923, 5.294, 5.735], [8.398, 10.283, 4.346], [3.519, 9.262, 4.712], [2.499, 10.223, 9.964], [6.464, 6.542, 3.155], [1.77, 3.995, 5.396], [9.326, 8.927, 2.588], [9.572, 10.303, 0.061], [8.947, 2.743, 9.483], [10.157, 7.415, 0.3], [3.252, 6.199, 3.516], [7.503, 4.854, 1.877], [8.281, 0.902, 6.847], [2.786, 5.508, 6.94], [7.737, 3.612, 6.808], [5.946, 2.535, 2.238], [7.475, 10.332, 2.153], [3.762, 2.295, 0.575], [6.396, 3.59, 10.217], [1.129, 6.276, 5.438], [0.657, 9.476, 4.639], [6.826, 0.874, 10.207], [2.803, 0.511, 2.652], [8.775, 5.72, 9.042], [7.322, 9.562, 8.215], [5.959, 8.049, 4.922], [0.689, 0.123, 6.87], [10.096, 1.978, 5.352], [3.682, 4.507, 9.397], [1.483, 2.997, 10.109], [4.876, 1.73, 8.787], [9.688, 5.776, 6.824]], "Si": [[6.492, 3.829, 5.841], [10.115, 6.027, 9.989]]}}, "run_times": ["melt and quench on the learned potential PET-MAD-S 1.6 (with VASP's single points, to correct its pressure), 6 runs (99 atoms): 5,505 to 9,036 s each on 4 vCPUs (AMD EPYC).", "r²SCAN+rVV10 relaxation in VASP, 6 runs (99 atoms): 163 to 348 s each on 16 vCPUs (AMD EPYC, Intel Xeon).", "r²SCAN response to a field in VASP, 4 runs (99 atoms): 351 to 936 s each on 16 vCPUs (AMD EPYC, Intel Xeon).", "r²SCAN+rVV10 force constants in VASP, 4 runs (99 atoms): 290 to 483 s each on 16 vCPUs (AMD EPYC, Intel Xeon).", "r²SCAN+rVV10 elastic constants in VASP, with no result: 639 s on 16 vCPUs (Intel Xeon).", "HSE06 levels in VASP, 4 runs (99 atoms): 104 to 148 s each on 16 vCPUs (AMD EPYC).", "r²SCAN optical spectrum in VASP, 4 runs (99 atoms): 251 to 395 s each on 16 vCPUs (AMD EPYC, Intel Xeon).", "r²SCAN+rVV10 elastic constants in VASP, 5 runs (99 atoms): 552 to 1,103 s each on 16 vCPUs (AMD EPYC)."]}